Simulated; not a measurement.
{"property": "XPS core-level shifts at a defect", "host": "4H-SiC", "formula": "SiC", "space_group": "P6_3mc", "defect": "an interstitial Co", "symbol": "Co_i(-1)", "charge": -1, "series": ["Core-level shifts of the host's atoms around an interstitial guest in 4H-SiC"], "method": "Every value is calculated by DFT, and not measured, in the plane-wave PAW program VASP 6.6.1. The cell has 160 sites, on a lattice from r²SCAN in our DFT code, with one mean-value k-point, a cutoff of 410 eV and the PAW files C, Co and Si_GW. The start is the lowest state of this charge in an earlier search of many sites, shapes and spins, in r²SCAN and HSE06. Its relaxation is in the meta-GGA r²SCAN, as a closed shell. That state's bonds, charges and core levels are used to choose at most three atoms, within 5.5 Å of the defect. On that structure, r²SCAN, the screened hybrid HSE06 and the GGA PBEsol give each one's binding energy as the difference of two total energies (ΔSCF), without and with a whole core hole. Its electron leaves the cell, the valence electrons relax, and the atoms and the other core electrons are held. The hole has no spin, and there is no spin–orbit coupling. Such an energy holds a constant of the PAW file, so only its shift is given, from a reference in the same supercell. Our own code aligns each cell with the perfect one by its far atoms' core levels, and takes out the potential of a charged defect's images, as Kumagai and Oba's point charges (Phys. Rev. B 89, 195205) in the crystal's calculated static permittivity. Bader charges are from critic2, with the smooth valence density summed in the whole density's basins, so they can differ from all-electron ones. The warm-ups start from neutral atoms' density, which in a charged cell draws a harmless warning from VASP's mixer (BRMIX).", "definitions": "A positive shift is to a higher binding energy. It's that between two peaks of one sample, with one Fermi level, in the limit of few defects. A defect that moves the Fermi level also moves all the peaks together, which isn't counted. A charged defect's own potential is counted, with no screening by free carriers or by a nearby defect of the other sign. The initial-state part is from the Kohn–Sham core level in the ground state, and the screening part is the rest, which is negative where the electrons screen the hole better than at the reference. The final state is the one that an SCF with a closed shell reached, and there are no satellites, widths or intensities. Few atoms lie beside a dilute defect, so a shift doesn't show that its peak could be seen. A small v is a vacancy.", "lab_check": "This method missed its lab check, whose mark was a mean miss of 25%. On 36 shifts of a host's atom with one or two known bonds changed, r²SCAN's mean miss was 0.63 eV, or 56% of the measured shifts' mean size (59% in HSE06 and 52% in PBEsol). Of the 34 that were measured at 0.3 eV or more, it gave 33 the right sign and 1 almost no shift, but it gave the smaller shift of Si–H in silicon the wrong sign. All are lines of O, C, Si, Ge or As, so no metal's line was checked, and none was measured at a lone defect in a bulk crystal. They are of the same bond at a surface, at an interface or in a film, where its strain, screening and charge differ. Our shift was too large in 13 of the 14 where our defect was charged (mostly O–H), and too small in 15 of the 22 where it was neutral. On 6 shifts between two forms of a guest, mostly in heavily doped or implanted samples, r²SCAN's mean miss was 2.55 eV (89%), with every sign right. Most of that miss is from two shifts in SiO₂ between forms of opposite charge, which it made about 2.5 times too large.", "known_error": "In our tests in r²SCAN, a cell about twice as large moved 35 shifts at 16 charged defects by a mean 0.02 eV (1.5% of their mean size) and at most 0.08, and 12 shifts at 6 neutral ones by a mean 0.04 eV (6%) and at most 0.15, at a deep defect in silicon. A cutoff of 600 eV with harder PAW files for the light elements moved 20 shifts by a mean 0.01 eV (0.7%). Like atoms' core levels in the perfect cells differ by up to 0.04 eV, and mostly by under 0.01, so a shift of under 0.1 eV means little. Searching 47 defects again, with three times the random moves, found a state that was over 0.1 eV lower at 5 of their 154 stable charges (3%), all in oxides.", "notes": ["Co's own line isn't given, as this defect is the reference for Co's other forms in this crystal.", "In our tests on a few gas molecules, the frozen core of this PAW file for Si made Si 2p shifts about 10% larger than all-electron ΔSCF's in PySCF with bonds to F or Cl, and about 20% with bonds to O."], "lines": [{"line": "C 1s", "atom": "C5", "which": "the C whose bonds the defect changes most, or one of several such, which is on or near a site of its own, 2.0 Å from the nearest part of the defect", "neighbours_in_r²SCAN": "4 Si at 1.81 to 1.95 Å and 1 Co at 2.02 Å", "Bader_charge_in_r²SCAN_e": -2.67, "against": "the line of C on the same kind of site in the perfect crystal", "shift_eV": {"r²SCAN": -0.36, "HSE06": -0.4, "PBEsol": -0.34}, "shift_from_the_mean_line_of_all_its_sites_eV": {"r²SCAN": -0.38, "HSE06": -0.43, "PBEsol": -0.36}, "agreement_between_methods": "The three methods agree on the sign. They span 0.06 eV, or 16% of their mean size.", "parts_in_r²SCAN_eV": {"initial_state": -0.19, "screening": -0.17}, "alignment_and_images_included_in_r²SCAN_eV": -0.23, "reference_sites_in_r²SCAN": [{"is_this_atom's": true, "share": 0.5, "neighbours": "4 Si at 1.88 to 1.90 Å", "Bader_charge_e": -2.73, "shift_from_the_mean_eV": -0.03}, {"share": 0.5, "neighbours": "4 Si at 1.89 Å", "Bader_charge_e": -2.73, "shift_from_the_mean_eV": 0.03}]}, {"line": "Si 2p", "atom": "Si8", "which": "the Si whose bonds the defect changes most, or one of several such, which is on or near a site of its own, 2.2 Å from the nearest part of the defect", "neighbours_in_r²SCAN": "4 C at 1.88 to 1.95 Å and 1 Co at 2.22 Å", "Bader_charge_in_r²SCAN_e": 2.66, "against": "the line of Si on the same kind of site in the perfect crystal", "shift_eV": {"r²SCAN": -0.55, "HSE06": -0.53, "PBEsol": -0.51}, "shift_from_the_mean_line_of_all_its_sites_eV": {"r²SCAN": -0.53, "HSE06": -0.51, "PBEsol": -0.49}, "agreement_between_methods": "The three methods agree on the sign. They span 0.04 eV, or 8% of their mean size.", "parts_in_r²SCAN_eV": {"initial_state": -0.42, "screening": -0.13}, "alignment_and_images_included_in_r²SCAN_eV": -0.23, "reference_sites_in_r²SCAN": [{"share": 0.5, "neighbours": "4 C at 1.88 to 1.89 Å", "Bader_charge_e": 2.74, "shift_from_the_mean_eV": -0.02}, {"is_this_atom's": true, "share": 0.5, "neighbours": "4 C at 1.89 to 1.90 Å", "Bader_charge_e": 2.73, "shift_from_the_mean_eV": 0.02}]}, {"line": "C 1s", "atom": "C21", "which": "of the C at and around the defect, the one with the largest initial-state shift, which is on or near a site of its own, 4.8 Å from the nearest part of the defect", "neighbours_in_r²SCAN": "4 Si at 1.87 to 1.89 Å", "Bader_charge_in_r²SCAN_e": -2.75, "against": "the line of C on the same kind of site in the perfect crystal", "shift_eV": {"r²SCAN": -0.38, "HSE06": -0.38, "PBEsol": -0.37}, "shift_from_the_mean_line_of_all_its_sites_eV": {"r²SCAN": -0.35, "HSE06": -0.35, "PBEsol": -0.34}, "agreement_between_methods": "The three methods agree on the sign. They span 0.01 eV, or 3% of their mean size.", "parts_in_r²SCAN_eV": {"initial_state": -0.38, "screening": 0.0}, "alignment_and_images_included_in_r²SCAN_eV": -0.19, "reference_sites_in_r²SCAN": [{"share": 0.5, "neighbours": "4 Si at 1.88 to 1.90 Å", "Bader_charge_e": -2.73, "shift_from_the_mean_eV": -0.03}, {"is_this_atom's": true, "share": 0.5, "neighbours": "4 Si at 1.89 Å", "Bader_charge_e": -2.73, "shift_from_the_mean_eV": 0.03}]}], "structure_in_r²SCAN": {"shape": "One Co lies between the sites, with 4 C at 1.99 to 2.02 Å and 6 Si at 2.21 to 2.24 Å.", "largest_force_eV_per_Å": 0.03, "triplet_above_the_closed_shell_at_this_structure_and_k_point_eV": 1.95, "nearest_and_most_shifted_atoms": {"columns": "atom, x, y and z (Å from the defect's middle), Bader charge (e), and initial-state shift (eV; C 1s and Si 2p) from its own site in the perfect crystal, or for one of the defect's own atoms from its reference", "rows": ["Co1 0.000 0.000 0.000 -0.42 –", "C2 -1.630 -0.946 0.648 -2.67 -0.16", "C3 0.011 1.887 0.648 -2.68 -0.16", "C4 1.641 -0.938 0.649 -2.68 -0.16", "C5 0.009 0.002 -2.016 -2.67 -0.19", "Si6 -1.570 0.909 1.270 +2.65 -0.40", "Si7 0.004 -1.817 1.270 +2.65 -0.41", "Si8 1.581 0.911 1.270 +2.66 -0.42", "Si9 -1.566 -0.908 -1.305 +2.67 -0.37", "Si10 0.007 1.815 -1.306 +2.67 -0.38", "Si11 1.578 -0.905 -1.306 +2.67 -0.37", "C12 -1.537 0.892 3.152 -2.74 -0.34", "C13 -3.088 1.787 0.604 -2.75 -0.35", "C14 0.004 -1.778 3.153 -2.74 -0.34", "C15 0.007 -3.570 0.604 -2.75 -0.36", "C16 1.547 0.892 3.153 -2.74 -0.35", "Si17 -3.094 -1.788 1.246 +2.77 -0.48", "Si18 0.006 3.575 1.247 +2.77 -0.50", "Si19 3.102 -1.785 1.248 +2.77 -0.49", "Si20 0.006 0.001 -3.825 +2.76 -0.45", "C21 -1.535 4.457 0.612 -2.75 -0.38"]}, "primitive_cell_Å": ["3.0779 0.0000 0.0000", "-1.5390 2.6655 0.0000", "0.0000 0.0000 10.0772"], "supercell_matrix": [[0, 4, 0], [2, -1, -1], [-5, -2, 0]], "nearest_image_Å": 12.3}, "run_times": ["r²SCAN relaxation in VASP, with core levels and a triplet's single point (161 atoms): 408 s on 16 vCPUs (AMD EPYC).", "r²SCAN relaxation of the perfect cell in VASP, with core levels and Bader charges (160 atoms): 369 s on 16 vCPUs (AMD EPYC).", "r²SCAN single point in VASP, and its Bader charges in critic2, 2 runs (160 to 161 atoms): 215 to 228 s each on 16 vCPUs (AMD EPYC).", "r²SCAN single points without a core hole and with each, in VASP, from a semilocal warm-up, 3 runs (160 to 161 atoms): 379 to 965 s each on 16 vCPUs (AMD EPYC).", "HSE06 single point without a core hole, in VASP, from a semilocal warm-up, 2 runs (160 to 161 atoms): 651 to 3,844 s each on 16 vCPUs (AMD EPYC).", "HSE06 single point with a core hole, in VASP, from a semilocal warm-up, 7 runs (160 to 161 atoms): 397 to 5,120 s each on 16 vCPUs (AMD EPYC).", "PBEsol single points without a core hole and with each, in VASP, from a semilocal warm-up, 3 runs (160 to 161 atoms): 191 to 515 s each on 16 vCPUs (AMD EPYC).", "PBEsol single point without a core hole, in VASP, from a semilocal warm-up (160 atoms): 72 s on 16 vCPUs (AMD EPYC)."]}